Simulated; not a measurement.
{"formula": "Ba4Te3F2", "space_group": "C2/m", "property": "orbital make-up of the electronic states", "method": {"name": "r²SCAN+rVV10, with Löwdin's projections of the states", "program": "our DFT code", "known_error": "In our tests on 61 crystals, our DFT code and VASP agreed within 0.05 eV on a centre and 1 point on a share nine times in ten, but another choice of orbitals often changes a share by 10 to 60% of itself, and typically moves a centre by 0.1 eV, or by 0.3 for an early metal's d and 0.7 for a metal's p."}, "notes": ["Our DFT code projects the states on free atoms' orbitals, made orthogonal by Löwdin's method, and our own script averages over energy, so counts and shares are approximate.", "A shell's centre is the mean energy of the middle 80% of its filled states, over all its element's atoms, and its marks are the means around their 10% and 90% points. Its count includes its share of the bonds, so a formally empty shell has one too.", "What a shell has below the lowest energy that is counted, as in the 2s bands of N, O and F, is left out, so its count can be short.", "Energies are from the valence-band top, and states are counted down to −12 eV, or −17 for Ba 5p and Te 5s. A shell may have gaps between its marks, so its centre is a mean and needn't be a level. Weight in a distant band can pull a mark far out, and the centre too.", "The shares of the highest filled and the lowest empty state are means over any states that are degenerate with them. Those within 0.3 eV can differ, since a flatter band nearby can outweigh that state.", "The rest of the states lies in shells that aren't named, such as most elements' outer s, or in no orbital, as between the atoms. Most metals' empty p shells aren't projected on, so their neighbours' counts and shares take in part of that weight.", "The empty d shell of Ba is projected on for the shares, and not for the counts.", "The d shell of Ba is wide enough to take in part of the neighbours' states, so its weight in the filled states can be too high.", "These states are calculated without spin–orbit coupling, which would split Ba 5p and Te 5p.", "The remaining notes are on the crystal's structure and ground state.", "The gap in r²SCAN+rVV10 is typically 20 to 30% too narrow, by our tests.", "With spin–orbit coupling a gap in r²SCAN+rVV10 is usually too narrow, so it needn't be nearer the real one than the gap without."], "values": {"filled_shells": {"Ba 5p": {"electrons_per_atom": 6.0, "centre_eV": -12.7, "lower_mark_eV": -13.0, "upper_mark_eV": -12.1}, "Te 5s": {"electrons_per_atom": 1.9, "centre_eV": -9.41, "lower_mark_eV": -10.5, "upper_mark_eV": -9.2}, "Te 5p": {"electrons_per_atom": 5.3, "centre_eV": -1.1, "lower_mark_eV": -1.8, "upper_mark_eV": -0.3}, "F 2p": {"electrons_per_atom": 5.7, "centre_eV": -4.9, "lower_mark_eV": -5.1, "upper_mark_eV": -4.7}}, "shares_within_0.3_eV_of_the_valence_band_top_percent": {"Te 5p": 81, "Ba 5d": 13, "Te 5s": 1, "the rest": 5}, "shares_within_0.3_eV_of_the_conduction_band_bottom_percent": {"Ba 5d": 89, "Te 5p": 5, "F 2p": 1, "the rest": 5}, "shares_of_the_highest_filled_state_percent": {"Te 5p": 89, "Ba 5d": 6, "the rest": 4}, "shares_of_the_lowest_empty_state_percent": {"Ba 5d": 92, "Te 5p": 3, "F 2p": 1, "the rest": 4}}, "structure": {"cell": {"a": 15.127, "b": 4.672, "c": 10.061, "beta": 121.83}, "sites": [["Ba", "4i", 0.1046, 0, 0.4085], ["Ba", "4i", 0.3155, 0, 0.8904], ["Te", "2a", 0, 0, 0], ["Te", "4i", 0.3791, 0, 0.2849], ["F", "4i", 0.3092, 0, 0.6217]], "relaxed_in": "r²SCAN+rVV10", "starting_structure": "a calculated one from the Alexandria database"}, "ground_state": {"method": "r²SCAN+rVV10", "program": "our DFT code", "energy_above_hull_meV_per_atom": 80, "magnetic_order": "none"}, "notes_on_the_results": {"notes": ["The highest energy at which Ba 5p holds most of the states is −12.41 eV, and the next band begins 2.50 eV above that."]}, "run_times": {"this_property": ["Our DFT code, r²SCAN+rVV10 single point with density of states, 2 runs (9 atoms, 6×6×6 k-mesh, 13×13×13 k-mesh for the density of states): 82 to 85 s each on 16 vCPUs (AMD EPYC).", "Of these, the runs added for the analysis of the shells (methods run: r²SCAN+rVV10) used 23 vCPU-minutes.", "Of these, the runs added for the analysis of the band edges (methods run: r²SCAN+rVV10) used 22 vCPU-minutes.", "A calculation may also rest on runs that weren't added for it."]}}